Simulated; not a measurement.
{"formula": "NaTlTiF6", "space_group": "P312", "property": "effective masses", "method": {"name": "r²SCAN without spin–orbit coupling or phonons, as the bare bands' conductivity masses, averaged over each edge's carriers at 300 K", "program": "The DFT code and BoltzTraP2 26.3.1"}, "notes": ["A carrier's mass is the harmonic mean over directions.", "The distance to the next band is the least at one k-point, among the states within 0.1 eV of the edge.", "Spin–orbit coupling on its heavy atoms can change the masses markedly.", "Values are capped at 50 mₑ. A heavier mass is only rough, and the interpolation's noise can make it far too light.", "The remaining notes are on the crystal's structure and ground state.", "The gap of a halide in r²SCAN is typically 25 to 35% too narrow, by our tests."], "caution": "Some of these results are doubtful; see the notes after them.", "structure": {"cell": {"a": 5.678, "c": 5.662}, "sites": [["Na", "1a", 0, 0, 0], ["Tl", "1d", "1/3", "2/3", 0.5], ["Ti", "1e", "2/3", "1/3", 0], ["F", "6l", 0.3855, 0.0726, 0.811]], "relaxed_in": "r²SCAN", "starting_structure": "a calculated one from the Alexandria database"}, "values": {"electron_mass_mₑ": 30, "electron_masses_by_direction_mₑ": {"in the ab plane": "over 50", "along c": 17}, "electron_density_of_states_mass_mₑ": 28, "effective_density_of_conduction_states_at_300_K_per_cm3": 3.7e+21, "conduction_bottom_at": "L", "distance_to_the_next_conduction_band_eV": 0.0, "hole_mass_mₑ": 1.5, "hole_masses_by_direction_mₑ": {"in the ab plane": 1.9, "along c": 1.1}, "hole_density_of_states_mass_mₑ": 1.5, "effective_density_of_valence_states_at_300_K_per_cm3": 4.5e+19, "valence_top_at": "A", "distance_to_the_next_valence_band_eV": 1.65}, "ground_state": {"method": "r²SCAN", "program": "dft", "energy_above_hull_meV_per_atom": 22, "magnetic_order": "none"}, "notes_on_the_results": {"notes": ["Electrons, whose edge lies at L: 50 mₑ in the ab plane and 16.6 along c, with a harmonic mean of 29.9. Their density-of-states mass, with all bands and valleys, is 27.7 mₑ. At the edge's own wavevector, the next band lies 0.10 eV higher. Among the states within 0.1 eV of the edge, that vertical distance falls to zero."], "on_the_method": {"known_error": "We have no test on bands as narrow as its electrons', whose masses depend strongly on the functional, and whose real carriers often hop as small polarons, while in our tests the holes' masses of nine semiconductors were 13% off HSE06's."}}, "run_times": {"this_property": ["r²SCAN single point with band energies, 2 runs (9 atoms, 4×4×4 k-mesh): 12 s (bands at 54 k-points) and 13 s (bands at 34 k-points) on 4 vCPUs (Intel Xeon).", "r²SCAN single point with band energies, 3 runs (9 atoms, 4×4×4 k-mesh): from 5 s (bands at 206 k-points) to 33 s (bands at 320 k-points) on 16 vCPUs, summing to 55 s.", "BoltzTraP2, band interpolation and Boltzmann transport (9 atoms, 4 bands, 254 irreducible k-points): 6 s on 4 vCPUs (AMD EPYC).", "Together these used 17 vCPU-minutes."]}}